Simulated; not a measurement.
{"series": "XPS lines: The electrode's outermost Ti site at interface 1, in a stack of monoclinic ZrO₂(010) between TiN(001) electrodes with 5.5 more O per nm², by what takes it", "what_changes": "what takes it. The atom with the hole differs too, as each member says", "about": "These values are gathered from the members' own records, and the series may have further members that aren't given here. A pair of members is compared in the methods that have both. The methods disagree on it if two put it in opposite orders, each by more than any stated margin, and it's otherwise too close to tell if one is within that margin. Signs are counted likewise. A percentage is null where the mean size is within the margin. Agreement between methods doesn't show that they're right.", "quantities": [{"quantity": "the change that the defect makes in an atom's N 1s binding energy, in eV", "methods_and_checks": ["XPS binding energies by ΔSCF in VASP 6.6.1, with plane waves to 420 eV and PAW potentials, in the meta-GGA r²SCAN, the meta-GGA LAK and the GGA PBEsol, each self-consistent. A binding energy is the total energy with one core electron taken from one atom, less the ground state's, with the atoms held. The valence electrons relax about the hole. The hole is spherical and has no spin, and the other core electrons are frozen, so there are no multiplets, spin–orbit splittings, satellites or widths. The structures were relaxed beforehand in our DFT code's r²SCAN. The runs have the one k-point (¼, ¼, 0), 0.2 eV of Gaussian smearing and no spin. The electron goes to the Fermi level, so the cell stays neutral. The hole's periodic images are removed by this study's own model of a Gaussian charge between grounded plates, with the oxide's calculated optical permittivity. The metal's electrons screen the hole, partly on its own atom, whose gain is counted in the bands within about 1 eV of the Fermi level. Holes are made only in the metal and within about 5.5 Å of it, since in so small a cell a further one and its images can pull the oxide's conduction band down to the Fermi level. The defect has the lowest form that a search found near its site, from starts that were built by rule or proposed by learned potentials. It's named as it was built, and its bonds show what it became. Only a few of the added and near atoms have a hole. Most near ones were picked for a bond to an added atom or for the largest change of their potential in our DFT code, so they aren't typical. The Fermi level sets its charge. Its own images are removed by that model too, with the static permittivity and a charge that is fitted to the far atoms' levels. Each binding energy is calculated as a difference from the same line in a gas, and put on an absolute scale by the measured N 1s at 405.56 eV in NH₃ (as given in Huang, J. Chem. Theory Comput., 20, 7990, 2024). A shift uses no measured value. Against measurements, this study's HSE06 values (r²SCAN's at metals) were off on average by 0.32 eV (28.4%) in 55 shifts of atoms at interfaces or defects (with the right sign in 50 of the 51 of 0.3 eV or more), 0.33 eV (12.1%) in 16 shifts between layers (with the right sign in 16 of the 16 of 0.3 eV or more) and 0.42 eV (42% of a typical shift of 1 eV) in 38 lines counted from another element's or from a metal's Fermi level. Our marks are 25% with nine right signs in ten for each of the first two groups, and 0.5 eV for the third. By those, the first misses. Without GeO₂'s values, whose miss led us to change Ge's PAW file, the first group was 0.29 eV (26.6%) off, and the first misses. 49 more measured values have no calculated one. A measured peak's assignment to a bonding is itself often inferred, and some were measured on another shell, as Ga's and Ge's 3d. As a test of the frozen core, HSE06's shifts between gas molecules were set against all-electron ΔSCF in PySCF: N 1s was, on average over 5 shifts, 0.07 eV (2%) off. Each value is one atom's, in one small model, and atoms of one bonding differ by a few tenths of an eV in a glass. The core is frozen but for the hole."], "members": [{"member": "Al in place of Ti (built at Ti112), 1.0 Å outside the electrode's outer plane at interface 1: N101, bonded to the added Al, with bonds to four Ti and one Al", "note": "With the defect, Al301 lies 1.4 Å from the site of Ti112, on which it was put.", "r²SCAN": -0.14, "LAK": -0.1, "PBEsol": -0.17}, {"member": "La in place of Ti (built at Ti112), 0.6 Å outside the electrode's outer plane at interface 1: N100, bonded to the added La, with bonds to four Ti and one La", "r²SCAN": -0.44, "LAK": -0.46, "PBEsol": -0.42}, {"member": "La in place of Ti (built at Ti112), 0.6 Å outside the electrode's outer plane at interface 1: N101, bonded to the added La, with bonds to four Ti and one La", "r²SCAN": -0.44, "LAK": -0.45, "PBEsol": -0.44}, {"member": "a vacancy of Ti (built at Ti112), in the electrode's outer plane at interface 1: N108, 2.2 Å from the defect's centre, with bonds to four Ti", "note": "With the defect, Ti113 lies 1.6 Å from its own site in the clean stack; 4 bonds beyond the defect's own atoms have formed or broken, so the changes include a rearrangement of the stack.", "r²SCAN": -0.5, "LAK": -0.51, "PBEsol": -0.53}], "agreement": {"margin": 0.1, "all methods": {"on_each_member's_sign": {"agree": 3, "disagree": 0, "too_close_to_tell": 1}, "on_each_pair's_order": {"agree": 3, "disagree": 0, "too_close_to_tell": 3}}, "LAK against r²SCAN": {"on_each_member's_sign": {"agree": 3, "disagree": 0, "too_close_to_tell": 1}, "on_each_pair's_order": {"agree": 3, "disagree": 0, "too_close_to_tell": 3}, "mean_difference": 0.0, "mean_absolute_difference_as_percent_of_the_mean_size": 5.3, "mean_absolute_difference_in_changes_between_members_as_percent_of_their_mean_size": 16.7}, "PBEsol against r²SCAN": {"on_each_member's_sign": {"agree": 4, "disagree": 0}, "on_each_pair's_order": {"agree": 3, "disagree": 0, "too_close_to_tell": 3}, "mean_difference": -0.01, "mean_absolute_difference_as_percent_of_the_mean_size": 5.3, "mean_absolute_difference_in_changes_between_members_as_percent_of_their_mean_size": 16.7}}}, {"quantity": "the change that the defect makes in an atom's O 1s binding energy, in eV", "methods_and_checks": ["XPS binding energies by ΔSCF in VASP 6.6.1, with plane waves to 420 eV and PAW potentials, in the meta-GGA r²SCAN, the meta-GGA LAK and the GGA PBEsol, each self-consistent. A binding energy is the total energy with one core electron taken from one atom, less the ground state's, with the atoms held. The valence electrons relax about the hole. The hole is spherical and has no spin, and the other core electrons are frozen, so there are no multiplets, spin–orbit splittings, satellites or widths. The structures were relaxed beforehand in our DFT code's r²SCAN. The runs have the one k-point (¼, ¼, 0), 0.2 eV of Gaussian smearing and no spin. The electron goes to the Fermi level, so the cell stays neutral. The hole's periodic images are removed by this study's own model of a Gaussian charge between grounded plates, with the oxide's calculated optical permittivity. The metal's electrons screen the hole, partly on its own atom, whose gain is counted in the bands within about 1 eV of the Fermi level. Holes are made only in the metal and within about 5.5 Å of it, since in so small a cell a further one and its images can pull the oxide's conduction band down to the Fermi level. The defect has the lowest form that a search found near its site, from starts that were built by rule or proposed by learned potentials. It's named as it was built, and its bonds show what it became. Only a few of the added and near atoms have a hole. Most near ones were picked for a bond to an added atom or for the largest change of their potential in our DFT code, so they aren't typical. The Fermi level sets its charge. Its own images are removed by that model too, with the static permittivity and a charge that is fitted to the far atoms' levels. Each binding energy is calculated as a difference from the same line in a gas, and put on an absolute scale by the measured O 1s at 539.9 eV in H₂O (as given in Huang, J. Chem. Theory Comput., 20, 7990, 2024). A shift uses no measured value. Against measurements, this study's HSE06 values (r²SCAN's at metals) were off on average by 0.32 eV (28.4%) in 55 shifts of atoms at interfaces or defects (with the right sign in 50 of the 51 of 0.3 eV or more), 0.33 eV (12.1%) in 16 shifts between layers (with the right sign in 16 of the 16 of 0.3 eV or more) and 0.42 eV (42% of a typical shift of 1 eV) in 38 lines counted from another element's or from a metal's Fermi level. Our marks are 25% with nine right signs in ten for each of the first two groups, and 0.5 eV for the third. By those, the first misses. Without GeO₂'s values, whose miss led us to change Ge's PAW file, the first group was 0.29 eV (26.6%) off, and the first misses. 49 more measured values have no calculated one. A measured peak's assignment to a bonding is itself often inferred, and some were measured on another shell, as Ga's and Ge's 3d. Of the shifts in the first two groups, O's 12 were 0.50 eV (32.1%) off. As a test of the frozen core, HSE06's shifts between gas molecules were set against all-electron ΔSCF in PySCF: O 1s was, on average over 15 shifts, 0.02 eV (1%) off. Each value is one atom's, in one small model, and atoms of one bonding differ by a few tenths of an eV in a glass. The core is frozen but for the hole."], "members": [{"member": "Al in place of Ti (built at Ti112), 1.0 Å outside the electrode's outer plane at interface 1: O290, bonded to the added Al, with bonds to two Zr and one Al", "note": "With the defect, Al301 lies 1.4 Å from the site of Ti112, on which it was put.", "r²SCAN": 0.54, "LAK": 0.6, "PBEsol": 0.46}, {"member": "La in place of Ti (built at Ti112), 0.6 Å outside the electrode's outer plane at interface 1: O290, bonded to the added La, with bonds to two Zr and one La", "r²SCAN": 0.01, "LAK": -0.01, "PBEsol": 0.03}, {"member": "a vacancy of Ti (built at Ti112), in the electrode's outer plane at interface 1: O290, 2.0 Å from the defect's centre, with bonds to one Ti and one Zr", "note": "With the defect, Ti113 lies 1.6 Å from its own site in the clean stack; 4 bonds beyond the defect's own atoms have formed or broken, so the changes include a rearrangement of the stack.", "r²SCAN": 0.4, "LAK": 0.42, "PBEsol": 0.38}], "agreement": {"margin": 0.1, "all methods": {"on_each_member's_sign": {"agree": 2, "disagree": 0, "too_close_to_tell": 1}, "on_each_pair's_order": {"agree": 2, "disagree": 0, "too_close_to_tell": 1}}, "LAK against r²SCAN": {"on_each_member's_sign": {"agree": 2, "disagree": 0, "too_close_to_tell": 1}, "on_each_pair's_order": {"agree": 3, "disagree": 0}, "mean_difference": 0.02, "mean_absolute_difference_as_percent_of_the_mean_size": 10.5, "mean_absolute_difference_in_changes_between_members_as_percent_of_their_mean_size": 15.1}, "PBEsol against r²SCAN": {"on_each_member's_sign": {"agree": 2, "disagree": 0, "too_close_to_tell": 1}, "on_each_pair's_order": {"agree": 2, "disagree": 0, "too_close_to_tell": 1}, "mean_difference": -0.0267, "mean_absolute_difference_as_percent_of_the_mean_size": 12.6, "mean_absolute_difference_in_changes_between_members_as_percent_of_their_mean_size": 18.9}}}]}